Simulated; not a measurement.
{"formula": "MoS2", "space_group": "R3m", "property": "a dopant's or impurity's charge states, levels and formation energy", "of": {"defect": "Ge on S's site", "site": ["S", "3a", 0, 0, 0.417]}, "series": ["Guests on S's site in MoS2 (R3m)", "Ge on S's site in different crystals"], "results": {"r²SCAN+rVV10": {"method": {"name": "r²SCAN+rVV10 supercell at one k-point, searched from several starting structures in PBEsol, corrected for its size, and set against HSE06's band edges", "program": "VASP 6.6.1 for the supercells and the alignment of the band edges, and our DFT code for the host's permittivities, gap in HSE06 and competing phases, with our own scripts for the search, the relaxations and the size correction", "known_error": "As it's run here, against 16 measured levels of s and p elements on a site (12 in Si or Ge), this method was 0.09 eV off on average, or 7% of the gap (34% at worst), where guessing mid-gap is 31% off. That passed our mark. It gave no value for 2 more. The tests of the method as it's run here weren't blind: the calculation, and our rules for which values count, were refined after results on those cases had been seen, though nothing was fitted to them. Formation energies were checked only for 8 interstitial 3d metals in Si, and were 0.43 eV (16%) from measured ones on average, and mostly too low.", "formation_energies": "They are VASP's, all shifted by under 0.01 eV, which is our DFT code's difference from it on single points at a charge of −1, each with its own elements. That is because VASP's PAW files here are lighter."}, "values": {"host_band_gap_in_HSE06_eV": 1.43, "stable_charges": [0, -1, -2], "transition_levels": [{"charges": "0/-1", "above_valence_band_eV": 0.25, "below_conduction_band_eV": 1.18}, {"charges": "-1/-2", "above_valence_band_eV": 0.94, "below_conduction_band_eV": 0.49}], "formation_energy_with_fermi_level_at_valence_band_top_eV": {"+1": 2.37, "0": 2.16, "-1": 2.4, "-2": 3.34}, "formation_energy_with_fermi_level_in_mid_gap_eV": 1.69, "growth_for_these_energies": {"favours_the_defect": "most", "chemical_potentials_from_elements_at_0_K_eV": {"Ge": -0.18, "S": -1.4}, "in_equilibrium_with": ["solid MoGe₂ from the Materials Project"]}, "unpaired_electrons": {"0": null, "-1": 1, "-2": 0}}, "bader_charges": {"method": "Bader's partition of r²SCAN+rVV10's density in our DFT code, on VASP's structures and spins, in units of e. They are usually much smaller than formal charges.", "by_the_cell's_charge": {"0": {"guest": 0.09, "atom_that_it_replaces": -0.66, "nearest_neighbours": [{"element": "Mo", "count": 3, "mean_charge": 1.15, "in_the_perfect_crystal": 1.33}]}, "−1": {"guest": 0.05, "atom_that_it_replaces": -0.66, "nearest_neighbours": [{"element": "Mo", "count": 3, "mean_charge": 1.12, "in_the_perfect_crystal": 1.33}]}, "−2": {"guest": 0.0, "atom_that_it_replaces": -0.66, "nearest_neighbours": [{"element": "Mo", "count": 3, "mean_charge": 1.08, "in_the_perfect_crystal": 1.33}, {"element": "S", "count": 6, "mean_charge": -0.73, "in_the_perfect_crystal": -0.66}]}}}, "second_code": {"method": "Our DFT code repeated the stable states in r²SCAN+rVV10 as single points on VASP's structures and spins, with its own PAW files and its own energies of the elements. It then searched each for a lower electronic state, with the spin free and the atoms held. The structures, the band edges, any change in a larger supercell and any hydrogen-like estimate are taken from the first calculation, so those aren't checked.", "levels_above_valence_band": {"(0/−1)": {"VASP_eV": 0.25, "dft_eV": 0.24, "difference_as_percent_of_the_gap": -0.6}, "(−1/−2)": {"VASP_eV": 0.94, "dft_eV": 0.93, "difference_as_percent_of_the_gap": -1.0}}, "formation_energy_from_the_elements_in_mid_gap": {"VASP_eV": 2.91, "dft_eV": 2.91, "difference_as_percent": 0.1}, "search_by_charge": {"0": "It found no state more than 0.05 eV lower.", "−1": "It found no state more than 0.05 eV lower.", "−2": "It found no state more than 0.05 eV lower."}}, "g0w0": {"method": "Our DFT code ran G₀W₀ from r²SCAN, without spin–orbit coupling, on the host's own cell, with a k-mesh of 9×9×4, and on the defect's closed shells, with the supercell's 48 sites and one k-point. A closed shell's quasiparticle gives the level with the atoms held, and our own code corrects that for the cell's size, taking its charge as a point. It also adds the change that treating the layers as dielectric slabs makes to r²SCAN+rVV10's level in that cell. VASP's energy of the relaxation that follows is added where an electron leaves, and subtracted where one arrives. A level that takes several electrons at once is the mean of its steps. These levels weren't converged in the cell's size or checked against measurements, and a d or f level can depend strongly on the functional from which G₀W₀ starts.", "host's_gap_eV": 1.37, "levels": {"(0/−1)": {"r²SCAN+rVV10's_level_as_percent_of_HSE06's_gap": 17, "G₀W₀'s_level_above_its_valence_band_eV": 0.26, "as_percent_of_its_gap": 19, "steps": [{"from_charge": 0, "to_charge": -1, "G₀W₀'s_level_with_the_atoms_held_eV": 0.3, "r²SCAN+rVV10's_relaxation_energy_eV": 0.04}]}, "(−1/−2)": {"r²SCAN+rVV10's_level_as_percent_of_HSE06's_gap": 66, "G₀W₀'s_level_above_its_valence_band_eV": 0.97, "as_percent_of_its_gap": 71, "steps": [{"from_charge": -2, "to_charge": -1, "G₀W₀'s_level_with_the_atoms_held_eV": 0.85, "r²SCAN+rVV10's_relaxation_energy_eV": 0.12}]}}}}, "HSE06": {"method": {"name": "HSE06 supercell at one k-point, with the atoms relaxed from where r²SCAN+rVV10 left them after a search in PBEsol, and corrected for its size", "program": "Our DFT code, after the semilocal runs in VASP 6.6.1, with our own scripts for the search, the relaxations and the size correction", "known_error": "As it's run here, against 18 measured levels of s and p elements on a site (13 in Si or Ge), this method was 0.08 eV off on average, or 9% of the gap (36% at worst), and mostly too high, where guessing mid-gap is 32% off. That passed our mark. The tests of the method as it's run here weren't blind: the calculation, and our rules for which values count, were refined after results on those cases had been seen, though nothing was fitted to them."}, "values": {"host_band_gap_eV": 1.3, "stable_charges": [0, -1, -2], "transition_levels": [{"charges": "0/-1", "above_valence_band_eV": 0.13, "below_conduction_band_eV": 1.17}, {"charges": "-1/-2", "above_valence_band_eV": 0.85, "below_conduction_band_eV": 0.45}], "capture_of_a_carrier": {"charge_before": -2, "captures": "hole", "zero_phonon_line_eV": 0.85, "relaxation_energy_eV": 0.12, "mean_phonon_energy_meV": 24, "huang_rhys_factor": 5.3, "classical_barrier_to_nonradiative_capture_eV": 1.05, "emission_peak_if_radiative_eV": 0.72, "emission_width_at_300_K_eV": 0.2}}}, "DD-RSH-CAM": {"method": {"name": "DD-RSH-CAM supercell at one k-point, with the atoms relaxed from where r²SCAN+rVV10 left them after a search in PBEsol, and corrected for its size", "program": "Our DFT code, after the semilocal runs in VASP 6.6.1, with our own scripts for the search, the relaxations and the size correction", "known_error": "As it's run here, against 16 measured levels of s and p elements on a site (13 in Si or Ge), this method was 0.10 eV off on average, or 10% of the gap (42% at worst), and mostly too high, where guessing mid-gap is 31% off. That passed our mark. It gave no value for 2 more. The tests of the method as it's run here weren't blind: the calculation, and our rules for which values count, were refined after results on those cases had been seen, though nothing was fitted to them."}, "values": {"host_band_gap_eV": 1.32, "stable_charges": [0, -1, -2], "transition_levels": [{"charges": "0/-1", "above_valence_band_eV": 0.16, "below_conduction_band_eV": 1.16}, {"charges": "-1/-2", "above_valence_band_eV": 0.82, "below_conduction_band_eV": 0.5}]}}}, "formation_energy_from_the_elements_in_mid_gap": {"about": "The guest comes from its element at 0 K, and any atom that it replaces returns to its own, so no compound limits their chemical potentials. The Fermi level is in the middle of HSE06's gap, and each method has its own lowest charge there. The elements have r²SCAN's structures and magnetic orders in each method, but for weak moments and moves worth under 0.05 eV, and any change that r²SCAN found in a larger supercell is added in each. Unless it's noted otherwise, the r²SCAN and rev-vdW-DF2 values are VASP's, shifted by our DFT code's difference from it on single points in r²SCAN. The HSE06 value comes from the same code and supercells as its levels, with no dispersion forces. The rev-vdW-DF2 value comes from single points in VASP on r²SCAN's structures and spins, at each charge within 0.5 eV of the lowest in r²SCAN. HSE06's and rev-vdW-DF2's formation energies haven't been checked against measurements.", "r²SCAN+rVV10": {"program": "VASP, shifted towards our DFT code", "charge": -1, "energy_eV": 2.91}, "HSE06": {"program": "our DFT code", "charge": -1, "energy_eV": 2.79, "by_charge_with_fermi_level_at_valence_band_top_eV": {"0": 3.31, "−1": 3.44, "−2": 4.28}}, "rev-vdW-DF2": {"program": "VASP, shifted towards our DFT code", "charge": -1, "energy_eV": 2.67}, "agreement": {"on_the_sign": "they agree", "spread_eV": 0.24, "spread_as_percent_of_the_mean_size": 9}}, "explaining_quantities": {"about": "These are for the first supercell, and the charges that came out stable, except those whose energy is only an estimate. Each functional relaxes from the last one's structure, and stops once it's predicted to gain under 8 meV more (16 in r²SCAN, after its first step), so distances may be a few hundredths of an Å off its own minimum, or still the last one's. One k-point can split bonds that should be equal, by as much as 6% for a soft centre in a narrow gap, and so a splitting of that size doesn't show a real distortion. A guest's move off its site may be false too. Orbitals are Kohn–Sham ones at the supercell's one k-point, which misses the band edges, and count from that functional's own valence-band top with no correction for the cell's charge, so they aren't transition levels. The nearest atoms needn't all be bonded.", "host_band_edges_on_r²SCAN+rVV10's_structure_with_the_mean_potentials_aligned": {"r²SCAN+rVV10": {"valence_band_top_eV": 0.0, "conduction_band_bottom_eV": 1.03}, "HSE06": {"valence_band_top_eV": -0.29, "conduction_band_bottom_eV": 1.14}}, "host_static_permittivity_in_r²SCAN_principal_values": [5.9, 14.9, 14.9], "r²SCAN+rVV10": {"moments_and_shares": "within VASP's atomic spheres", "nearest_atoms_of_the_replaced_atom_Å": {"Mo": [2.4, 2.4, 2.4]}, "by_charge": {"0": {"is_settled": false, "no_atom_moved_in_this_functional": true, "nearest_atoms_Å": {"Mo": [2.52, 2.53, 2.55], "S": [3.15]}, "guest_off_its_site_Å": 0.17, "largest_move_of_a_host_atom_Å": 0.13, "the_cell's_moment_μB": 0, "highest_filled_orbital": {"eV": -0.51, "percent_on_the_guest": 10}, "lowest_empty_orbital": {"eV": -0.07, "percent_on_the_guest": 23}}, "-1": {"no_atom_moved_in_this_functional": true, "nearest_atoms_Å": {"Mo": [2.57, 2.57, 2.59], "S": [3.19, 3.19, 3.19, 3.2, 3.2, 3.2]}, "guest_off_its_site_Å": 0.23, "largest_move_of_a_host_atom_Å": 0.08, "the_cell's_moment_μB": 1, "moment_on_the_guest_μB": 0.27, "highest_filled_orbital": {"eV": -0.25, "percent_on_the_guest": 15}, "lowest_empty_orbital": {"eV": 0.32, "percent_on_the_guest": 27}}, "-2": {"no_atom_moved_in_this_functional": true, "nearest_atoms_Å": {"Mo": [2.65, 2.65, 2.65], "S": [3.17, 3.17, 3.17, 3.17, 3.18, 3.18, 3.29, 3.29, 3.3]}, "guest_off_its_site_Å": 0.33, "largest_move_of_a_host_atom_Å": 0.04, "the_cell's_moment_μB": 0, "highest_filled_orbital": {"eV": 0.1, "percent_on_the_guest": 23}, "lowest_empty_orbital": {"eV": 1.17, "percent_on_the_guest": 0}}}}, "HSE06": {"moments_and_shares": "Hirshfeld's and Voronoi's, in our DFT code", "nearest_atoms_of_the_replaced_atom_Å": {"Mo": [2.39, 2.39, 2.39]}, "by_charge": {"0": {"nearest_atoms_Å": {"Mo": [2.47, 2.47, 2.48], "S": [2.99]}, "guest_off_its_site_Å": 0.07, "largest_move_of_a_host_atom_Å": 0.14, "the_cell's_moment_μB": 0, "highest_filled_orbital": {"eV": -0.61, "percent_on_the_guest": 6}, "lowest_empty_orbital": {"eV": 0.37, "percent_on_the_guest": 34}}, "-1": {"nearest_atoms_Å": {"Mo": [2.54, 2.54, 2.55], "S": [3.18]}, "guest_off_its_site_Å": 0.19, "largest_move_of_a_host_atom_Å": 0.08, "the_cell's_moment_μB": 1, "moment_on_the_guest_μB": 0.42, "highest_filled_orbital": {"eV": -0.31, "percent_on_the_guest": 20}, "lowest_empty_orbital": {"eV": 0.78, "percent_on_the_guest": 34}}, "-2": {"nearest_atoms_Å": {"Mo": [2.63, 2.63, 2.63], "S": [3.17, 3.17, 3.17, 3.18, 3.18, 3.18]}, "guest_off_its_site_Å": 0.31, "largest_move_of_a_host_atom_Å": 0.03, "the_cell's_moment_μB": 0, "highest_filled_orbital": {"eV": 0.07, "percent_on_the_guest": 30}, "lowest_empty_orbital": {"eV": 1.62, "percent_on_the_guest": 0}}}}, "DD-RSH-CAM": {"moments_and_shares": "Hirshfeld's and Voronoi's, in our DFT code", "nearest_atoms_of_the_replaced_atom_Å": {"Mo": [2.39, 2.39, 2.39]}, "by_charge": {"0": {"nearest_atoms_Å": {"Mo": [2.5, 2.5, 2.52], "S": [3.08]}, "guest_off_its_site_Å": 0.14, "largest_move_of_a_host_atom_Å": 0.13, "the_cell's_moment_μB": 0, "highest_filled_orbital": {"eV": -0.57, "percent_on_the_guest": 9}, "lowest_empty_orbital": {"eV": 0.32, "percent_on_the_guest": 31}}, "-1": {"nearest_atoms_Å": {"Mo": [2.55, 2.56, 2.56], "S": [3.19, 3.19, 3.19, 3.19]}, "guest_off_its_site_Å": 0.2, "largest_move_of_a_host_atom_Å": 0.08, "the_cell's_moment_μB": 1, "moment_on_the_guest_μB": 0.4, "highest_filled_orbital": {"eV": -0.27, "percent_on_the_guest": 22}, "lowest_empty_orbital": {"eV": 0.72, "percent_on_the_guest": 34}}, "-2": {"no_atom_moved_in_this_functional": true, "nearest_atoms_Å": {"Mo": [2.63, 2.63, 2.63], "S": [3.17, 3.17, 3.17, 3.17, 3.18, 3.18]}, "guest_off_its_site_Å": 0.33, "largest_move_of_a_host_atom_Å": 0.04, "the_cell's_moment_μB": 0, "highest_filled_orbital": {"eV": 0.08, "percent_on_the_guest": 30}, "lowest_empty_orbital": {"eV": 1.62, "percent_on_the_guest": 0}}}}}, "structure": {"host": {"relaxed_in": "r²SCAN+rVV10", "relaxed_by": "our DFT code", "cell": {"a": 3.175, "c": 18.585}, "sites": [["Mo", "3a", 0, 0, 0], ["S", "3a", 0, 0, 0.2497], ["S", "3a", 0, 0, 0.417]], "starting_structure": "a measured one from the Crystallography Open Database"}, "defect_in_r²SCAN+rVV10": {"supercell_vectors_Å": [[6.351, -3.667, -6.195], [0.0, 7.333, -6.195], [6.351, 3.667, 6.195]], "the_16_nearest_atoms_from_the_guest_by_charge_Å": {"0, not settled": [["Mo", 1.64, 0.94, -1.67], ["Mo", -1.65, 0.94, -1.67], ["Mo", 0.0, -1.9, -1.7], ["S", 0.0, 0.01, -3.15], ["S", 1.62, -2.77, -0.16], ["S", 1.59, 2.79, -0.14], ["S", -1.62, -2.77, -0.16], ["S", -1.6, 2.79, -0.14], ["S", 3.21, -0.02, -0.15], ["S", -3.22, -0.02, -0.15], ["S", -1.57, 0.9, 2.89], ["S", 1.57, 0.9, 2.89], ["S", 0.0, -1.83, 2.9], ["Mo", 0.0, 3.68, -1.71], ["Mo", 3.19, -1.84, -1.73], ["Mo", -3.19, -1.84, -1.73]], "-1": [["Mo", -1.63, 0.94, -1.76], ["Mo", 1.62, 0.94, -1.76], ["Mo", 0.0, -1.87, -1.78], ["S", 1.6, -2.75, -0.22], ["S", -1.6, -2.75, -0.22], ["S", 3.19, -0.01, -0.22], ["S", -3.19, -0.01, -0.22], ["S", 1.59, 2.77, -0.21], ["S", -1.59, 2.77, -0.21], ["S", 0.0, 0.01, -3.26], ["S", -1.58, 0.91, 2.84], ["S", 1.58, 0.91, 2.84], ["S", 0.0, -1.83, 2.84], ["Mo", 0.0, 3.68, -1.77], ["Mo", -3.19, -1.84, -1.78], ["Mo", 3.19, -1.84, -1.78]], "-2": [["Mo", -1.6, 0.93, -1.89], ["Mo", 0.0, -1.84, -1.9], ["Mo", 1.6, 0.93, -1.89], ["S", -3.15, 0.0, -0.33], ["S", -1.58, -2.73, -0.33], ["S", 1.58, -2.73, -0.33], ["S", 3.16, 0.0, -0.33], ["S", -1.57, 2.74, -0.33], ["S", 1.58, 2.75, -0.32], ["S", 0.0, -1.83, 2.73], ["S", -1.59, 0.92, 2.74], ["S", 1.59, 0.92, 2.74], ["S", 0.0, 0.01, -3.4], ["Mo", -3.18, -1.84, -1.88], ["Mo", 3.19, -1.84, -1.88], ["Mo", 0.0, 3.69, -1.87]]}}}, "notes": {"on all the methods": ["Charges from +2 to −2 were calculated, in a supercell of 48 atoms whose images lie 9.6 Å apart. There, at one mean-value k-point, away from Γ, VASP relaxed 62 defect structures with PBEsol, and then, with r²SCAN+rVV10, the best at each charge that the defect held. A relaxation stops, often at its first step in the second functional, once it is predicted to gain under 4 meV more in the first or 8 meV in the second (16 after its first step), and that gain is counted. One that runs out of steps may have up to 50 meV left. The size correction (after Kumagai and Oba) uses a static permittivity of 5.9 to 14.9 by axis. That correction takes the crystal as uniform, and served for the search's comparisons of sites, structures and spins in PBEsol and r²SCAN+rVV10, and for relaxation energies. For the formation energies and levels it was then replaced, in each functional and supercell, by a like correction for a Gaussian charge in a stack of dielectric slabs, one for each layer, with 0.7 Å of vacuum between them and the same overall permittivities. That includes a dipole across the nearest gap between layers, whose size was matched to the far atoms' potentials. None of the tests against measurements used the slabs. Of the structures in PBEsol, 16 began from random distortions on the reported site, at charges of +1, 0, −1 and −2. Where PBEsol left other forms near the best there, the lowest few were relaxed in r²SCAN+rVV10 too. Last, two in PBEsol began from the best structure of a nearby charge. That stage found no clearly lower state that is counted. Each of two sites of S had its own search through the charges. The numbers here are for the site S2, on which the defect costs least in r²SCAN+rVV10, to within 0.05 eV, at a charge of 0.", "With r²SCAN+rVV10, VASP also ran the states that are stable or nearly so in a larger supercell, of 96 atoms whose images lie 12.7 Å apart, but at a charge of 0, a carrier that was held in the first cell didn't stay localised there by our test, which can be too strict. So they all keep the first cell's energies, of which that state's is less sure than usual.", "The levels on the other site are only for information, and are from r²SCAN+rVV10's energies, counted from HSE06's valence-band top. On S1 it costs 0.01 eV more in mid-gap, and has (0/−1) at 0.21 eV; (−1/−2) at 0.97 eV, though not all of that is settled.", "Only the nearest neighbours are listed, so longer bonds may be left out.", "An element's sites are numbered in the order in which the structure lists them.", "Every value leaves out spin–orbit coupling, which in r²SCAN+rVV10 narrows the host's gap by 0.03 eV (3%).", "The host was relaxed with its symmetry kept. On a coarser k-mesh that both codes took, VASP's gap with the supercell's PAW files differs from our DFT code's in HSE06 by +0.014 eV (+1.0%), and in DD-RSH-CAM by +0.005 eV (+0.4%).", "DD-RSH-CAM's share of exact exchange comes from the electronic permittivity in r²SCAN, and wasn't made self-consistent.", "The search can still miss a lower structure. In 91 settled defects of a random sample, twelve further random starting structures at each charge that they held lowered the least energy at some Fermi level by over 0.1 eV in 11, in r²SCAN's first supercell. The median of those falls was 0.4 eV (17% of the gap), and the largest 1.9 eV. Counting unstable charges too, 27 of 424 states fell by over 0.1 eV. This record's values include no such further random structures.", "These energies are the first supercell's alone, at one k-point. ", "To scale any error here, 0.1 eV is 7% of this crystal's gap in HSE06. The tests and other runs of ours that the methods' notes cite mostly used earlier builds of the programs."], "on r²SCAN+rVV10": ["Aligned by the mean electrostatic potential, HSE06's valence-band top lies 0.29 eV below r²SCAN+rVV10's, and its conduction-band bottom 0.11 eV above r²SCAN+rVV10's, whose gap is 1.03 eV with the supercell's settings. Unless it is said below, a deep level stays put while those edges move, so its depth changes by that edge's shift.", "No positive state was found to be stable in the gap (though the crossing (+1/0) lies only 0.21 eV inside the valence band).", "At a charge of −2, it has 3 Mo at 2.65 Å and 6 S at 3.18 Å, where S had 3 Mo at 2.40 Å and 6 S at 3.18 Å, and lies 0.3 Å off the site. At a charge of −1, with one unpaired electron and 32% of the atoms' spin on one Ge, it has 3 Mo at 2.58 Å, where S had 3 Mo at 2.40 Å. At a charge of 0, it has 3 Mo at 2.52 to 2.55 Å, where S had 3 Mo at 2.40 Å.", "At a charge of −2 the defect can capture a hole from the valence-band top, which frees 0.94 eV. The atoms then move, by 1.2 amu^½ Å in mass-weighted distance, and give 0.12 eV to phonons, so the emission peaks at 0.82 eV. By the forces that set off that motion, the phonons' mean energy is 23 meV, and so the Huang–Rhys factor is 5.2. That makes the band 0.12 eV wide at half its height in the cold, and 0.19 eV at 300 K. The two states' parabolas cross 1.4 eV up, which is the classical barrier to capture without light. Any error in HSE06's gap passes into these energies. Stiff modes rule the phonons' mean energy, so the Huang–Rhys factor is a lower bound. In our tests of an earlier version of this method in GaN, emission peaks were 0.15 to 0.9 eV too low, or 4 to 26% of its gap. This capture's relaxation rests on one k-point in the first supercell, and has no usable check on more. ", "Each layer's mean position in its plane was held, since in a supercell one defect can make whole layers slide, as it couldn't in a large crystal. The spin isn't settled, since with two unpaired electrons the charge of 0 lies only about 0.05 eV higher than with none.", "These further numbers aren't settled. At a charge of −1 the search for a trapped hole found one that is bound by 0.49 eV, but only 18% of it lies on its leading atom. The distortion that traps the hole costs 0.24 eV, so that its light would peak at 0.70 eV.", "These numbers aren't settled, and are only for information. With the Fermi level at the valence-band top, the formation energy came out at 3.43 eV at a charge of +2.", "The chemical potentials rest on energies at 0 K in r²SCAN+rVV10, by our DFT code, of the elements, the host and any competing phases, each relaxed within its symmetry and searched for lower magnetic states in small cells. Those phases were picked from lists of known and predicted crystals by earlier calculations and learned potentials' estimates, so one may have been missed. Unmeasured cells that seem to be only the host with a little of the guest weren't counted.", "The formation energy depends only on the difference between the two chemical potentials, and other pairs may give the same."], "on HSE06": ["Our DFT code then relaxed the perfect cell and six of the defect's structures in HSE06, on the same lattice but without dispersion forces. The perfect cell's atoms moved by up to 0.02 Å, which gained 0.12 eV, and the defect's structures were given the same moves beforehand. The valence-band top and the gap of 1.30 eV are HSE06's by our DFT code for the crystal's own cell, whose atoms were relaxed likewise, but on a k-mesh and with its symmetry kept. That narrowed the gap by 0.13 eV.", "At each structure's end our DFT code searched for a lower electronic state, with the net spin free. The atoms were held in that search, so it can miss a state that is lower only once they have moved. For the states that count it found none more than 0.03 eV lower.", "As the Fermi level rises through the gap, the defect's charge goes from 0 to −1, then −2. (0/−1) lies 0.13 eV above the valence-band top and 1.17 eV below the conduction-band bottom. (−1/−2) lies 0.85 eV above the valence-band top and 0.45 eV below the conduction-band bottom. No positive state was found to be stable in the gap (though the crossing (+1/0) lies only 0.41 eV inside the valence band).", "Counting from the valence-band top, the study from r²SCAN+rVV10's energies, in HSE06's gap of 1.43 eV on r²SCAN's structure, has (0/−1) at 0.25 eV; (−1/−2) at 0.94 eV.", "At a charge of −2, it has 3 Mo at 2.63 Å and 6 S at 3.18 Å, where S had 3 Mo at 2.39 Å and 6 S at 3.18 Å, and lies 0.3 Å off the site. At a charge of −1, with one unpaired electron and 40% of the atoms' spin on one Ge, it has 3 Mo at 2.55 Å, where S had 3 Mo at 2.39 Å. At a charge of 0, it has 3 Mo at 2.48 Å and 1 S at 2.99 Å, where S had 3 Mo at 2.39 Å and 1 S at 3.07 Å.", "The defect's own relaxation in HSE06 gained 0.02 eV at +2, 0.00 eV at +1, 0.03 eV at 0, 0.01 eV at −1 and 0.00 eV at −2.", "At a charge of −2 the defect can capture a hole from the valence-band top, which frees 0.85 eV. The atoms then move, by 1.4 amu^½ Å in mass-weighted distance, and give 0.12 eV to phonons, so the emission peaks at 0.72 eV. By the forces that set off that motion, the phonons' mean energy is 24 meV, and so the Huang–Rhys factor is 5.3. That makes the band 0.13 eV wide at half its height in the cold, and 0.20 eV at 300 K. The two states' parabolas cross 1.0 eV up, which is the classical barrier to capture without light. Any error in HSE06's gap passes into these energies. Stiff modes rule the phonons' mean energy, so the Huang–Rhys factor is a lower bound. This hybrid's light, as it's calculated here, wasn't checked against measurement. This capture's relaxation rests on one k-point in the first supercell, and has no usable check on more. ", "Each layer's mean position in its plane was held, since in a supercell one defect can make whole layers slide, as it couldn't in a large crystal."], "on DD-RSH-CAM": ["Our DFT code then relaxed the perfect cell and six of the defect's structures in DD-RSH-CAM, on the same lattice but without dispersion forces. The perfect cell's atoms moved by up to 0.02 Å, which gained 0.13 eV, and the defect's structures were given the same moves beforehand. The valence-band top and the gap of 1.32 eV are DD-RSH-CAM's by our DFT code for the crystal's own cell, whose atoms were relaxed likewise, but on a k-mesh and with its symmetry kept. That narrowed the gap by 0.13 eV. DD-RSH-CAM's share of exact exchange falls from 100% at short range to 8% at long range, which is the inverse of the crystal's electronic permittivity, and is half way between at 0.3 Å. Where a band edge is made of d levels whose shell isn't full, DD-RSH-CAM's gap can be far too wide: by 1 to 3 eV in the monoxides from MnO to NiO (Liu et al., 2020, J. Phys.: Condens. Matter 32, 015502). In our tests it is 0.7 eV too wide in TiO₂, whose shell is empty, and in LiCoO₂, whose cobalt has no moment, it is 6.5 eV where HSE06 gives 4.2.", "At each structure's end our DFT code searched for a lower electronic state, with the net spin free. The atoms were held in that search, so it can miss a state that is lower only once they have moved. For the states that count it found none more than 0.03 eV lower.", "As the Fermi level rises through the gap, the defect's charge goes from 0 to −1, then −2. (0/−1) lies 0.16 eV above the valence-band top and 1.16 eV below the conduction-band bottom. (−1/−2) lies 0.82 eV above the valence-band top and 0.50 eV below the conduction-band bottom. No positive state was found to be stable in the gap (though the crossing (+1/0) lies only 0.34 eV inside the valence band).", "Counting from the valence-band top, the study from r²SCAN+rVV10's energies, in HSE06's gap of 1.4 eV, has (0/−1) at 0.25 eV; (−1/−2) at 0.94 eV. That puts (0/−1) 1.18 eV and (−1/−2) 0.49 eV below HSE06's conduction-band bottom.", "At a charge of −2, it has 3 Mo at 2.63 Å and 6 S at 3.18 Å, where S had 3 Mo at 2.39 Å and 6 S at 3.18 Å, and lies 0.3 Å off the site. At a charge of −1, with one unpaired electron and 37% of the atoms' spin on one Ge, it has 3 Mo at 2.56 Å, where S had 3 Mo at 2.39 Å. At a charge of 0, it has 3 Mo at 2.51 Å, where S had 3 Mo at 2.39 Å.", "The defect's own relaxation in DD-RSH-CAM gained 0.01 eV at +2, 0.00 eV at +1, 0.01 eV at 0, 0.01 eV at −1 and 0.00 eV at −2.", "At a charge of −2 the defect can capture a hole from the valence-band top, which frees 0.82 eV. The atoms then move, by 1.4 amu^½ Å in mass-weighted distance, and give 0.12 eV to phonons, so the emission peaks at 0.71 eV. By the forces that set off that motion, the phonons' mean energy is 22 meV, and so the Huang–Rhys factor is 5.2. That makes the band 0.12 eV wide at half its height in the cold, and 0.19 eV at 300 K. The two states' parabolas cross 1.1 eV up, which is the classical barrier to capture without light. Any error in DD-RSH-CAM's gap passes into these energies. Stiff modes rule the phonons' mean energy, so the Huang–Rhys factor is a lower bound. This hybrid's light, as it's calculated here, wasn't checked against measurement. This capture's relaxation rests on one k-point in the first supercell, and has no usable check on more. ", "Each layer's mean position in its plane was held, since in a supercell one defect can make whole layers slide, as it couldn't in a large crystal."]}, "run_times": ["HSE06 single point, with a search for lower states, in our DFT code, 2 runs (48 atoms): 139 to 168 s each on 8 vCPUs (AMD EPYC, Intel Xeon).", "HSE06 relaxation, with a search for lower states, in our DFT code, 7 runs (48 atoms): 68 to 1,520 s each on 8 vCPUs (AMD EPYC, Intel Xeon).", "HSE06 band edges of the host in our DFT code (3 atoms): 7 s on 16 vCPUs (AMD EPYC).", "HSE06 relaxation of the host's own cell in our DFT code (3 atoms): 12 s on 8 vCPUs (AMD EPYC).", "HSE06 band edges of the host in our DFT code (3 atoms): 26 s on 8 vCPUs (Intel Xeon).", "DD-RSH-CAM single point, with a search for lower states, in our DFT code, 2 runs (48 atoms): 165 to 246 s each on 8 vCPUs (AMD EPYC, Intel Xeon).", "DD-RSH-CAM relaxation, with a search for lower states, in our DFT code, 7 runs (48 atoms): 103 to 1,566 s each on 8 vCPUs (AMD EPYC, Intel Xeon).", "DD-RSH-CAM band edges of the host in our DFT code (3 atoms): 7 s on 16 vCPUs (AMD EPYC).", "DD-RSH-CAM relaxation of the host's own cell in our DFT code (3 atoms): 15 s on 8 vCPUs (Intel Xeon).", "DD-RSH-CAM band edges of the host in our DFT code (3 atoms): 17 s on 8 vCPUs (Intel Xeon).", "HSE06 single point of a reference in our DFT code, 2 runs (2 to 32 atoms): 16 to 44 s each on 8 vCPUs (AMD EPYC).", "r²SCAN+rVV10 single point, with a search for lower states, in our DFT code, 4 runs (48 atoms): 67 to 152 s each on 8 vCPUs (AMD EPYC, Intel Xeon).", "r²SCAN+rVV10 single point of a reference in our DFT code, 2 runs (2 to 32 atoms): 3 to 9 s each on 8 vCPUs (AMD EPYC, Intel Xeon).", "G₀W₀ of the host in our DFT code (3 atoms): 116 s on 16 vCPUs (Intel Xeon).", "G₀W₀ of a doped supercell in our DFT code, 2 runs (48 atoms): 49 to 129 s each on 16 vCPUs (Intel Xeon)."]}